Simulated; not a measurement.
{"formula": "Ge2S3", "space_group": "Pnma", "property": "point defect", "of": {"defect": "Se on S's site", "site": ["S", "4c", 0.2664, 0.25, 0.709]}, "method": {"name": "HSE06 supercell at one k-point, with the atoms held where r²SCAN+rVV10 left them after a search in PBEsol, and corrected for its size", "program": "VASP 6.6.1, with our DFT code for the band gap and the permittivities, and pydefect 0.10.1 for the correction"}, "notes": ["Charges from +2 to −2 were calculated, in a supercell of 80 atoms whose images lie 11.2 Å apart. There, at one mean-value k-point, away from Γ, VASP relaxed 17 defect structures with PBEsol, and then, with r²SCAN+rVV10, the best at each charge that the defect held. A relaxation stops, often at its first step in the second functional, once it is predicted to gain under 4 meV more in the first or 8 meV in the second, and that gain is counted. One that runs out of steps may have up to 50 meV left. The size correction (after Kumagai and Oba) uses a static permittivity of 13 to 21 by axis. Of three sites it is on the one that is lowest at a charge of 0, by 0.01 and 0.04 eV in PBEsol. Its other charges were started only there, and on another site its levels may differ.", "VASP then ran HSE06 on one of the defect's structures and on the perfect cell, with the atoms held. Those are the states that were stable in r²SCAN or might become so, and the hybrid hasn't tested any other charge. The valence-band top is the perfect cell's highest level, moved by r²SCAN's step from its k-point to the true top, and the gap of 1.0 eV is HSE06's by our DFT code.", "An electron that might trap itself beside it wasn't sought. Only the nearest neighbours are listed, so longer bonds may be left out."], "caution": "The crystal's structure or ground state is in some doubt; see the notes after the results.", "structure": {"cell": {"a": 8.741, "b": 3.472, "c": 13.639}, "sites": [["Ge", "4c", 0.0546, 0.25, 0.1631], ["Ge", "4c", 0.1523, 0.25, 0.5518], ["S", "4c", 0.025, 0.25, 0.3962], ["S", "4c", 0.1759, 0.25, -0.0011], ["S", "4c", 0.2664, 0.25, 0.709]], "relaxed_in": "r²SCAN+rVV10", "starting_structure": "a guess, made by putting other elements into another crystal's structure, and relaxing or resizing it with learned potentials"}, "values": {"host_band_gap_eV": 0.99, "stable_charges": [0], "transition_levels": []}, "ground_state": {"method": "r²SCAN+rVV10", "program": "our DFT code", "energy_above_hull_meV_per_atom": 83, "magnetic_order": "none"}, "notes_on_the_results": {"notes": ["The defect is neutral at every Fermi level, with no level found in the gap. No positive state was found to be stable in the gap. No negative state was found to be stable in the gap.", "Counting from the valence-band top, the study from r²SCAN+rVV10's energies, in the same gap, has no level in the gap.", "At a charge of 0, it has 3 Ge at 2.50 to 2.54 Å, where S had 3 Ge at 2.37 to 2.42 Å.", "The remaining notes are on the crystal's structure and ground state.", "At its size, the gap in r²SCAN+rVV10 is typically 20 to 40% too narrow, by our tests, and can be under half the real one."], "on_the_method": {"known_error": "This sort of defect wasn't checked systematically, but donors' levels deeper than 0.1 eV were 0.3 eV from measured ones on average, and anion vacancies' 0.5 eV."}}, "run_times": {"this_property": ["Our DFT code, r²SCAN single point, 2 runs (20 atoms): 10 s (20 k-points) and 21 s (96 k-points) on 4 vCPUs.", "Our DFT code, r²SCAN single point with band energies, 2 runs (20 atoms, 60 k-points): 8 s (bands at 26 k-points) and 14 s (bands at 85 k-points) on 16 vCPUs (AMD EPYC).", "Our DFT code, r²SCAN single point with band energies (20 atoms, 60 k-points, bands at 7 k-points): 15 s on 4 vCPUs (AMD EPYC).", "Our DFT code, HSE06 single point with band energies (20 atoms, 32 k-points, bands at 5 k-points): 3.5 min on 32 vCPUs (AMD EPYC).", "Our DFT code, r²SCAN single point with band energies (20 atoms, 72 k-points, bands at 4 k-points): 23 s on 4 vCPUs (Intel Xeon).", "Our DFT code, r²SCAN DFPT Γ-point phonons, permittivity and Born charges with their ground state (20 atoms, 96 k-points, further k-points of its own for the field's response): 1.8 min on 16 vCPUs (AMD EPYC).", "pydefect, finite-size charge corrections, 12 runs: 2 to 3 s each on 4 vCPUs (AMD EPYC), summing to 26 s.", "Its runs, timed or not, include those on the perfect crystal, and the semilocal search for the defect's structures."]}}